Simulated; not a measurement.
{"formula": "Sr2PtAuP2", "space_group": "P-6m2", "property": "electric field gradients and quadrupole couplings", "method": {"name": "r²SCAN", "program": "dft", "known_error": "These runs use's own PAW data, which differ from the ground state's."}, "notes": ["The gradients are for atoms at rest. Vzz is the tensor's principal value of largest size. A coupling is the size of eQVzz/h, for the isotope's tabulated quadrupole moment Q (Stone, IAEA, INDC(NDS)-0833, 2021). A site's number counts its element's sites in the structure's order.", "Spin–orbit coupling is left out, which can move the gradients at and beside Pt and Au. In our tests it moved some heavy elements' by next to nothing, and Bi's in Bi₂Se₃ by over half."], "caution": "Some of these results are doubtful; see the notes after them.", "structure": {"cell": {"a": 4.2, "c": 8.86}, "sites": [["Sr", "2g", 0, 0, 0.2409], ["Pt", "1c", "1/3", "2/3", 0], ["Au", "1f", "2/3", "1/3", 0.5], ["P", "1d", "1/3", "2/3", 0.5], ["P", "1e", "2/3", "1/3", 0]], "relaxed_in": "r²SCAN", "starting_structure": "a calculated one from the Open Quantum Materials Database"}, "values": {"sites": {"Sr": {"Vzz_1e21_V_per_m2": -2.28, "asymmetry": 0.0, "isotope": "87Sr", "quadrupole_coupling_size_MHz": 16.8, "highest_NQR_line_MHz": 2.8}, "Pt": {"Vzz_1e21_V_per_m2": null}, "Au": {"Vzz_1e21_V_per_m2": 49.6, "asymmetry": 0.0, "Vzz_axis": "along c", "isotope": "197Au", "quadrupole_coupling_size_MHz": 656, "highest_NQR_line_MHz": 328}, "P1": {"Vzz_1e21_V_per_m2": -6.23, "asymmetry": 0.0}, "P2": {"Vzz_1e21_V_per_m2": -5.84, "asymmetry": 0.0}}}, "ground_state": {"method": "r²SCAN", "program": "dft", "energy_above_hull_meV_per_atom": 11, "magnetic_order": "none"}, "notes_on_the_results": {"notes": ["In 10²¹ V/m², Vzz comes out as +28.1 (asymmetry 0.00) at Pt. That isn't given as a value, since it's what is left of large parts that cancel, on which our codes have disagreed.", "By Löwdin's projections in the DFT code, Au's d orbitals hold 9.58 electrons, and dxy + dx²−y² − (dxz + dyz)/2 − dz² is −0.08, with z along the axis of Vzz. These counts move charge from anions to cations, so they compare only between sites with like neighbours, and to about 0.03 electron. A positive imbalance makes Vzz more positive, but uneven p orbitals, which aren't counted, often outweigh it.", "The gradient at Au is less sure than the known error says. Those of linear gold(I) were 11 to 38% too small, and those of square-planar gold(III) up to 1.9 mm/s off, most of all where the measured one is near zero.", "At Sr, P1 and P2, a coarser mesh of k-points may change the gradient by up to a quarter, or by 0.04 × 10²¹ V/m² where it is small."]}, "run_times": {"this_property": ["r²SCAN single point with electric field gradients (6 atoms, 3,630 k-points): 62 s on 4 vCPUs (Intel Xeon).", "r²SCAN single point with electric field gradients on a coarser k-mesh as a check (6 atoms, 1,575 k-points): 30 s on 4 vCPUs (Intel Xeon).", "r²SCAN single point (6 atoms, 864 k-points): 18 s on 4 vCPUs (AMD EPYC).", "Together these used 7.3 vCPU-minutes."]}}